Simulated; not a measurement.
{"formula": "LaScGa2Al2", "space_group": "P-3m1", "property": "Bader charges", "method": {"name": "r²SCAN, with Bader's analysis of the density", "program": "our DFT code", "known_error": "In our tests on over 100 crystals, our DFT code's and VASP's mean charges of an element differed by 0.01 e in the median, and by about 0.3 e at most, in perchlorates, where our DFT code's match a calculation with all the electrons."}, "notes": ["A Bader charge is not an oxidation state: in a salt it's usually smaller, and in an alloy it also counts how the atoms share the space.", "Our own script averages the atoms' charges, and gives any maximum of the density on a bond between two like atoms of a non-metal or metalloid to those atoms.", "Electrons between the atoms, as in an electride, count as an atom's unless the density has a maximum there."], "structure": {"cell": {"a": 4.44, "c": 7.254}, "sites": [["La", "1a", 0, 0, 0], ["Sc", "1b", 0, 0, 0.5], ["Ga", "2d", "1/3", "2/3", 0.2892], ["Al", "2d", "1/3", "2/3", 0.7101]], "relaxed_in": "r²SCAN", "starting_structure": "a calculated one from the Alexandria database"}, "values": {"mean_charges_e": {"La": 1.24, "Sc": 1.37, "Ga": -1.85, "Al": 0.55}, "mean_basin_volumes_Å3": {"La": 24.3, "Sc": 12.3, "Ga": 27.7, "Al": 15.9}}, "ground_state": {"method": "r²SCAN", "program": "our DFT code", "energy_above_hull_meV_per_atom": 65, "magnetic_order": "none"}, "run_times": {"this_property": ["Our DFT code, r²SCAN single point with Bader charges (6 atoms, 847 k-points): 15 s on 4 vCPUs (AMD EPYC)."]}}